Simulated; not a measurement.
{"formula": "VAgZn2", "space_group": "P4/mmm", "property": "orbital make-up of the electronic states", "method": {"name": "r²SCAN, with Löwdin's projections of the states", "program": "our DFT code", "known_error": "In our tests on 61 crystals, our DFT code and VASP agreed within 0.05 eV on a centre and 1 point on a share nine times in ten, but another choice of orbitals often changes a share by 10 to 60% of itself, and typically moves a centre by 0.1 eV, or by 0.3 for an early metal's d and 0.7 for a metal's p."}, "notes": ["Our DFT code projects the states on free atoms' orbitals, made orthogonal by Löwdin's method, and our own script averages over energy, so counts and shares are approximate.", "A shell's centre is the mean energy of the middle 80% of its filled states, over all its element's atoms, and its marks are the means around their 10% and 90% points. Its count includes its share of the bonds, so a formally empty shell has one too.", "In our tests against measurement (in arXiv:1505.05245 and arXiv:2007.11150), r²SCAN put the d states of Zn and Cd 1.6 to 3.2 eV too high.", "Energies are from the Fermi level, and states are counted down to −12 eV, or −17 for V 3d and Zn 3d. A shell may have gaps between its marks, so its centre is a mean and needn't be a level. Weight in a distant band can pull a mark far out, and the centre too.", "Densities of states are of both spins, and are converged to about 5%, except beside narrow peaks and in dips. Those at the Fermi level are averaged over about 0.1 eV, so beside a steep edge they take in its tail."], "caution": "Some of these results are doubtful; see the notes after them.", "values": {"filled_shells": {"V 3d": {"electrons_per_atom": 4.2, "centre_eV": -1.55, "lower_mark_eV": -3.7, "upper_mark_eV": -0.5}, "Ag 4d": {"electrons_per_atom": 9.9, "centre_eV": -5.34, "lower_mark_eV": -7.0, "upper_mark_eV": -4.1}, "Zn 3d": {"electrons_per_atom": 10.0, "centre_eV": -7.59, "lower_mark_eV": -8.0, "upper_mark_eV": -7.0}}, "states_at_the_fermi_level_per_eV_per_atom": 0.32, "mean_states_per_eV_per_atom_in_ranges_from_the_fermi_level": {"−1.5 to 0 eV": 0.6, "−0.3 to 0 eV": 0.35, "0 to 0.3 eV": 0.41, "0 to 1.5 eV": 0.44}, "shares_at_the_fermi_level_percent": {"V 3d": 50, "Ag 4d": 2, "Zn 3d": 1, "the rest": 47}, "states_at_the_fermi_level_per_eV_per_atom_of_its_element": {"V 3d": 0.63, "Ag 4d": 0.026, "Zn 3d": 0.006}}, "structure": {"cell": {"a": 2.743, "c": 7.872}, "sites": [["V", "1a", 0, 0, 0], ["Ag", "1b", 0, 0, 0.5], ["Zn", "2h", 0.5, 0.5, 0.2435]], "relaxed_in": "r²SCAN", "starting_structure": "a calculated one from the Alexandria database"}, "ground_state": {"method": "r²SCAN", "program": "our DFT code", "energy_above_hull_meV_per_atom": 38, "magnetic_order": "antiferromagnetic"}, "notes_on_the_results": {"notes": ["Within 1.5 eV of the Fermi level the density of states, per eV and atom and averaged over about 0.1 eV, is highest (1.05) at −1.30 eV. It stays above half of that from −1.83 to −0.98 eV, which reaches beyond those 1.5 eV. Within 1.5 eV of the Fermi level it is lowest (0.27) at +0.60 eV.", "The rest of the states lies in shells that aren't named, such as most elements' outer s, or in no orbital, as between the atoms. At the Fermi level it is so large that the named shells are a poor description. Most metals' empty p shells aren't projected on, so their neighbours' counts and shares take in part of that weight.", "The remaining notes are on the crystal's structure and ground state.", "Only some starts reach its moments, and DFT often gives such a metal moments that the real one lacks, so this one's may not be real.", "In its magnetic order, a distortion shifts atoms by up to 0.03 Å, which is averaged out in the structure that is given."]}, "run_times": {"this_property": ["Our DFT code, r²SCAN single point with density of states (16 atoms, 9×9×9 k-mesh, 17×17×17 k-mesh for the density of states, spin-polarised): 94 s on 16 vCPUs (AMD EPYC)."]}}